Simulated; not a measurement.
{"formula": "Y2CoCuGe4", "space_group": "Amm2", "property": "orbital make-up of the electronic states", "method": {"name": "r²SCAN, with Löwdin's projections of the states", "program": "our DFT code", "known_error": "In our tests on 61 crystals, our DFT code and VASP agreed within 0.05 eV on a centre and 1 point on a share nine times in ten, but another choice of orbitals often changes a share by 10 to 60% of itself, and typically moves a centre by 0.1 eV, or by 0.3 for an early metal's d and 0.7 for a metal's p."}, "notes": ["Our DFT code projects the states on free atoms' orbitals, made orthogonal by Löwdin's method, and our own script averages over energy, so counts and shares are approximate.", "A shell's centre is the mean energy of the middle 80% of its filled states, over all its element's atoms, and its marks are the means around their 10% and 90% points. Its count includes its share of the bonds, so a formally empty shell has one too.", "Energies are from the Fermi level, and states are counted down to −12 eV, or −17 for Y 4d, Ge 4s and Ge 4p. A shell may have gaps between its marks, so its centre is a mean and needn't be a level. Weight in a distant band can pull a mark far out, and the centre too.", "Densities of states are of both spins, and are converged to about 5%, except beside narrow peaks and in dips. Those at the Fermi level are averaged over about 0.1 eV, so beside a steep edge they take in its tail.", "The rest of the states lies in shells that aren't named, such as most elements' outer s, or in no orbital, as between the atoms. Most metals' empty p shells aren't projected on, so their neighbours' counts and shares take in part of that weight.", "The d shell of Y is wide enough to take in part of the neighbours' states, so its weight in the filled states and at the Fermi level can be too high.", "The remaining notes are on the crystal's structure and ground state.", "r²SCAN puts the magnetic metals Cr, Fe and Co too low in energy beside many of their compounds, so one that has been made can seem unstable, most of all where that element is among its competing phases."], "values": {"filled_shells": {"Y 4d": {"electrons_per_atom": 2.2, "centre_eV": -2.73, "lower_mark_eV": -8.5, "upper_mark_eV": -0.5}, "Co 3d": {"electrons_per_atom": 8.0, "centre_eV": -1.68, "lower_mark_eV": -3.5, "upper_mark_eV": -0.6}, "Cu 3d": {"electrons_per_atom": 9.7, "centre_eV": -3.88, "lower_mark_eV": -4.8, "upper_mark_eV": -2.7}, "Ge 4s": {"electrons_per_atom": 1.4, "centre_eV": -9.13, "lower_mark_eV": -11.5, "upper_mark_eV": -3.9}, "Ge 4p": {"electrons_per_atom": 3.0, "centre_eV": -3.55, "lower_mark_eV": -7.6, "upper_mark_eV": -1.0}}, "states_at_the_fermi_level_per_eV_per_atom": 0.35, "mean_states_per_eV_per_atom_in_ranges_from_the_fermi_level": {"−1.5 to 0 eV": 0.7, "−0.3 to 0 eV": 0.42, "0 to 0.3 eV": 0.29, "0 to 1.5 eV": 0.3}, "shares_at_the_fermi_level_percent": {"Ge 4p": 30, "Y 4d": 28, "Co 3d": 25, "Ge 4s": 6, "Cu 3d": 4, "the rest": 6}, "states_at_the_fermi_level_per_eV_per_atom_of_its_element": {"Y 4d": 0.4, "Co 3d": 0.72, "Cu 3d": 0.11, "Ge 4s": 0.045, "Ge 4p": 0.22}}, "structure": {"cell": {"a": 4.151, "b": 4.116, "c": 16.775}, "sites": [["Y", "2a", 0, 0, 0], ["Y", "2b", 0.5, 0, 0.2176], ["Co", "2a", 0, 0, 0.7944], ["Cu", "2b", 0.5, 0, 0.44], ["Ge", "2a", 0, 0, 0.3597], ["Ge", "2a", 0, 0, 0.6595], ["Ge", "2b", 0.5, 0, 0.5768], ["Ge", "2b", 0.5, 0, 0.8581]], "relaxed_in": "r²SCAN", "starting_structure": "a calculated one from the Open Quantum Materials Database"}, "ground_state": {"method": "r²SCAN", "program": "our DFT code", "energy_above_hull_meV_per_atom": 22, "magnetic_order": "none"}, "notes_on_the_results": {"notes": ["Within 1.5 eV of the Fermi level the density of states, per eV and atom and averaged over about 0.1 eV, is highest (1.07) at −1.00 eV. It stays above half of that from −1.88 to −0.48 eV, which reaches beyond those 1.5 eV. Within 1.5 eV of the Fermi level it is lowest (0.24) at +1.00 eV."]}, "run_times": {"this_property": ["Our DFT code, r²SCAN single point with density of states (8 atoms, 9×9×9 k-mesh, 4,624-point k-mesh for the density of states): 72 s on 16 vCPUs (AMD EPYC)."]}}